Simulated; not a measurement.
{"material": "amorphous Ti₀.₈Mg₀.₂O₁.₈ on 4H-SiC", "family": "amorphous insulators on GaN and silicon carbide", "design": {"channel": "4H-SiC", "host": "Ti", "guest": "Mg", "share": 0.2, "nitrogen": 0}, "what": "one cell of amorphous Ti₀.₈Mg₀.₂O₁.₈", "formula": "Mg8Ti32O72", "method": "Quenched from the melt with the learned potential PET-MAD, which also gave the vibrations, and relaxed with its cell in r²SCAN (our DFT code). The gap with vibrations is from one snapshot, so its difference from the gap at rest is noisy. A gap is at Γ. It passes over one filled level for every 20 anions, and up to as many empty ones that are spread over fewer than ten atoms. Our DFT code is version 0.2.0, and VASP is version 6.6.1, in our patched build r10. PET-MAD gives forces in two ways, as the gradient of its energy and by a quicker direct prediction, which needn't agree with it. This cell was quenched with the gradient, and the glasses in the method's own check against measurements with the direct forces. The optical permittivity is from r²SCAN in VASP.", "check_against_measurements": {"summary": "Barriers for holes were compared with 18 photoemission values from three groups, mostly of simple oxides on GaN. A change of insulator within one group's values was 0.63 eV off, against 1.03 eV for predicting no change, but among the metal oxides alone it was hardly better than predicting no change. Barriers for electrons failed the same check (1.6 eV off, no better than no change), and oxynitrides, the interface's own dipole and the other properties are unchecked.", "properties": {"barrier for holes": {"bar": "missed, with an error in a change of 0.63 eV, where 0.5 was allowed and predicting no change gives 1.03", "least_change_taken_as_resolved": "0.65 eV"}}, "failed": {"barrier for electrons": "an error in a change of 1.63 eV, against a bar of 0.50 and 1.60 for predicting no change"}}, "known_limit": "Against 12 measured cases on GaN and SiC, ten of this method's conduction edges were within about 0.8 eV, as often high as low. MgO's was about 3 eV too low, and that of an oxide of Al and Ti 1.5 eV too high. So a change in the barrier for electrons between insulators was no better than predicting none.", "caveats": ["By our own rule, a cell is partly crystallised if its cations' strongest Bragg peak is over half a perfect crystal's. Glassy ones have 0.15 to 0.4 of it, and some lie between.", "The hybrid's gaps of these glasses can miss those of real films by about 2 eV either way. Silica's is 9.9 eV against a measured 8.9 (Afanas'ev and Stesmans, 2000), and MgO's barriers on GaN are 2.3 eV for holes and 0.1 for electrons, against a measured 1.2 and 2.8 (Supardan and colleagues, 2019)."], "quench_ps": 15.0, "partly_crystallised": false, "density_g_cm3": 3.435, "optical_permittivity_zz": 4.536, "gap_ev": {"r2scan": 3.397, "hse06": 4.583, "dielectric_dependent_pbe0": 5.065, "dielectric_dependent_pbe0_with_vibrations": 4.353}, "cations": {"Mg": {"anions_around": 5.125, "median_bond_angstrom": 2.04}, "Ti": {"anions_around": 5.25, "median_bond_angstrom": 1.912}}, "largest_force_left_ev_angstrom": 0.033, "structure_from_learned_potential": {"lattice_angstrom": [[11.208, 0.0, 0.0], [0.0, 11.208, 0.0], [0.0, 0.0, 11.208]], "sites_fractional": [["Ti", 0.1289, 0.181, 0.9342], ["Mg", 0.3217, 0.5717, 0.6113], ["O", 0.071, 0.8267, 0.318], ["Ti", 0.8006, 0.5853, 0.701], ["O", 0.3833, 0.4438, 0.4586], ["O", 0.6806, 0.0848, 0.3577], ["Ti", 0.0048, 0.6394, 0.9272], ["Ti", 0.7237, 0.1776, 0.9815], ["Ti", 0.4368, 0.246, 0.859], ["O", 0.4022, 0.505, 0.2391], ["Ti", 0.8317, 0.4228, 0.1334], ["O", 0.3896, 0.1195, 0.4151], ["O", 0.2789, 0.8712, 0.867], ["O", 0.1778, 0.5594, 0.4801], ["O", 0.6159, 0.3081, 0.447], ["O", 0.4007, 0.3913, 0.9381], ["O", 0.8126, 0.5446, 0.2409], ["O", 0.974, 0.3778, 0.1763], ["O", 0.896, 0.2516, 0.4143], ["Ti", 0.4169, 0.8189, 0.4315], ["O", 0.698, 0.859, 0.2187], ["O", 0.9183, 0.648, 0.5757], ["O", 0.8203, 0.6957, 0.8247], ["Ti", 0.129, 0.7564, 0.1827], ["O", 0.7078, 0.7306, 0.6318], ["Ti", 0.1272, 0.9197, 0.9495], ["O", 0.4264, 0.0641, 0.8913], ["O", 0.6613, 0.4731, 0.0527], ["O", 0.9346, 0.0269, 0.2928], ["O", 0.6845, 0.1349, 0.6039], ["O", 0.1818, 0.3176, 0.0306], ["Ti", 0.1151, 0.2896, 0.1685], ["Ti", 0.8109, 0.1191, 0.6918], ["Ti", 0.0581, 0.5584, 0.6045], ["O", 0.2203, 0.0607, 0.0017], ["O", 0.2575, 0.2195, 0.8227], ["Ti", 0.8673, 0.8214, 0.59], ["Ti", 0.2513, 0.5028, 0.3465], ["O", 0.1688, 0.3804, 0.3066], ["Mg", 0.1387, 0.831, 0.7037], ["Mg", 0.6511, 0.3328, 0.6366], ["Ti", 0.8856, 0.3783, 0.8383], ["O", 0.4705, 0.2946, 0.2362], ["O", 0.0364, 0.2932, 0.8272], ["O", 0.7116, 0.8924, 0.9161], ["O", 0.29, 0.898, 0.4773], ["Mg", 0.517, 0.3741, 0.0769], ["O", 0.3729, 0.6126, 0.7792], ["O", 0.569, 0.2318, 0.9761], ["Ti", 0.72, 0.587, 0.9571], ["Mg", 0.4227, 0.7417, 0.8863], ["O", 0.022, 0.1674, 0.0843], ["O", 0.7372, 0.4792, 0.8115], ["O", 0.7368, 0.304, 0.2156], ["Mg", 0.6347, 0.8257, 0.0587], ["Ti", 0.3844, 0.973, 0.7608], ["O", 0.6813, 0.5098, 0.5905], ["Ti", 0.3726, 0.1603, 0.2608], ["Ti", 0.702, 0.6612, 0.238], ["O", 0.0255, 0.6913, 0.0782], ["Ti", 0.6967, 0.9169, 0.3626], ["O", 0.954, 0.5139, 0.7491], ["O", 0.0484, 0.3705, 0.5863], ["O", 0.048, 0.0408, 0.8666], ["O", 0.3889, 0.777, 0.2832], ["O", 0.2192, 0.172, 0.2328], ["O", 0.7884, 0.0992, 0.8563], ["O", 0.8405, 0.9077, 0.4553], ["O", 0.3536, 0.6236, 0.0101], ["O", 0.0223, 0.8655, 0.5723], ["Ti", 0.1639, 0.3092, 0.7087], ["Ti", 0.5033, 0.4108, 0.36], ["O", 0.2026, 0.2111, 0.5802], ["O", 0.2458, 0.4417, 0.7193], ["O", 0.5552, 0.6667, 0.1623], ["O", 0.1387, 0.5615, 0.9107], ["O", 0.5519, 0.9151, 0.4463], ["Ti", 0.9256, 0.0468, 0.1365], ["O", 0.0383, 0.8025, 0.856], ["Ti", 0.3014, 0.5199, 0.8851], ["Mg", 0.8849, 0.932, 0.8807], ["O", 0.8256, 0.3049, 0.9804], ["Ti", 0.0153, 0.9422, 0.4121], ["O", 0.4231, 0.0656, 0.6303], ["Ti", 0.3668, 0.9689, 0.0337], ["O", 0.5984, 0.6845, 0.8852], ["O", 0.6029, 0.5417, 0.3606], ["O", 0.2169, 0.6288, 0.2321], ["O", 0.7038, 0.7316, 0.3973], ["Ti", 0.6638, 0.8071, 0.7935], ["O", 0.2212, 0.8583, 0.0946], ["O", 0.1125, 0.0699, 0.4441], ["Ti", 0.3953, 0.6531, 0.1673], ["O", 0.5096, 0.2887, 0.7331], ["O", 0.4582, 0.6791, 0.5241], ["O", 0.9571, 0.1307, 0.6146], ["O", 0.2298, 0.9798, 0.6788], ["Ti", 0.0292, 0.2203, 0.5072], ["O", 0.7701, 0.0777, 0.0982], ["O", 0.1517, 0.661, 0.6729], ["Mg", 0.546, 0.0941, 0.501], ["O", 0.9793, 0.923, 0.0503], ["O", 0.8891, 0.5173, 0.978], ["Ti", 0.7422, 0.2366, 0.3593], ["O", 0.8097, 0.2905, 0.7216], ["O", 0.7578, 0.6954, 0.0754], ["O", 0.4275, 0.0444, 0.1597], ["Ti", 0.6197, 0.634, 0.504], ["O", 0.4661, 0.8469, 0.0232], ["O", 0.5049, 0.8589, 0.7566], ["Ti", 0.2723, 0.0593, 0.5412], ["O", 0.8197, 0.9256, 0.7072]]}, "structure_after_r2scan": {"lattice_angstrom": [[10.801, -0.205, 0.197], [-0.205, 11.399, 0.187], [0.197, 0.187, 11.311]], "sites_fractional": [["Ti", 0.1275, 0.1785, 0.9303], ["Mg", 0.3161, 0.5898, 0.6157], ["O", 0.0802, 0.8203, 0.3417], ["Ti", 0.7876, 0.5862, 0.6899], ["O", 0.3795, 0.4161, 0.4444], ["O", 0.6903, 0.0829, 0.3583], ["Ti", 0.0207, 0.6504, 0.9649], ["Ti", 0.7175, 0.1923, 0.9791], ["Ti", 0.4351, 0.2506, 0.859], ["O", 0.4054, 0.4823, 0.2239], ["Ti", 0.849, 0.4237, 0.1267], ["O", 0.3965, 0.108, 0.412], ["O", 0.2759, 0.8758, 0.8739], ["O", 0.1856, 0.55, 0.4793], ["O", 0.6267, 0.3104, 0.4377], ["O", 0.394, 0.3947, 0.9322], ["O", 0.8256, 0.5366, 0.2359], ["O", 0.9992, 0.3924, 0.1604], ["O", 0.9123, 0.2478, 0.3964], ["Ti", 0.4098, 0.8144, 0.4131], ["O", 0.7374, 0.8965, 0.2032], ["O", 0.9158, 0.6508, 0.5648], ["O", 0.824, 0.7224, 0.777], ["Ti", 0.1617, 0.7583, 0.2184], ["O", 0.6912, 0.7297, 0.6139], ["Ti", 0.1176, 0.9201, 0.9667], ["O", 0.4316, 0.0708, 0.8876], ["O", 0.6456, 0.487, 0.0714], ["O", 0.9191, 0.001, 0.3082], ["O", 0.6853, 0.1407, 0.5921], ["O", 0.1761, 0.2951, 0.0341], ["Ti", 0.1023, 0.2633, 0.1748], ["Ti", 0.8083, 0.1223, 0.6848], ["Ti", 0.0529, 0.5639, 0.5969], ["O", 0.2175, 0.0625, 0.9998], ["O", 0.2557, 0.2187, 0.8178], ["Ti", 0.8688, 0.8182, 0.6206], ["Ti", 0.2424, 0.4721, 0.3517], ["O", 0.1461, 0.3437, 0.3393], ["Mg", 0.1456, 0.8263, 0.7219], ["Mg", 0.6477, 0.3276, 0.6157], ["Ti", 0.8809, 0.3777, 0.8198], ["O", 0.486, 0.2832, 0.2325], ["O", 0.0343, 0.2931, 0.8209], ["O", 0.7074, 0.8911, 0.9239], ["O", 0.2996, 0.8928, 0.4851], ["Mg", 0.4959, 0.3806, 0.0783], ["O", 0.3719, 0.6276, 0.7785], ["O", 0.5598, 0.2461, 0.9792], ["Ti", 0.7122, 0.5895, 0.9647], ["Mg", 0.4194, 0.7486, 0.8913], ["O", 0.9999, 0.1495, 0.1127], ["O", 0.7344, 0.4929, 0.82], ["O", 0.7531, 0.3013, 0.2084], ["Mg", 0.6319, 0.8321, 0.0773], ["Ti", 0.3871, 0.9793, 0.7629], ["O", 0.6755, 0.511, 0.5837], ["Ti", 0.3864, 0.1489, 0.2579], ["Ti", 0.7048, 0.6401, 0.2346], ["O", 0.053, 0.7021, 0.1071], ["Ti", 0.7231, 0.9175, 0.3554], ["O", 0.9459, 0.5097, 0.73], ["O", 0.0549, 0.3687, 0.5811], ["O", 0.0421, 0.0392, 0.8727], ["O", 0.3397, 0.7724, 0.2721], ["O", 0.2307, 0.169, 0.2289], ["O", 0.7808, 0.1157, 0.8536], ["O", 0.8383, 0.8936, 0.4795], ["O", 0.3608, 0.6193, 0.0134], ["O", 0.0272, 0.8684, 0.592], ["Ti", 0.1662, 0.3124, 0.7014], ["Ti", 0.5101, 0.3994, 0.3499], ["O", 0.2127, 0.2112, 0.5792], ["O", 0.2511, 0.4456, 0.721], ["O", 0.5454, 0.6945, 0.1864], ["O", 0.1408, 0.558, 0.9202], ["O", 0.5568, 0.9029, 0.4208], ["Ti", 0.8882, 0.0206, 0.152], ["O", 0.0437, 0.795, 0.8747], ["Ti", 0.302, 0.5218, 0.8802], ["Mg", 0.8714, 0.9631, 0.8874], ["O", 0.8263, 0.3215, 0.9746], ["Ti", 0.0162, 0.9361, 0.429], ["O", 0.4309, 0.0662, 0.6267], ["Ti", 0.368, 0.9716, 0.0346], ["O", 0.6007, 0.6856, 0.8841], ["O", 0.6038, 0.538, 0.354], ["O", 0.2141, 0.5984, 0.2392], ["O", 0.714, 0.7294, 0.3724], ["Ti", 0.6659, 0.8173, 0.7974], ["O", 0.2162, 0.8768, 0.1065], ["O", 0.1175, 0.0659, 0.446], ["Ti", 0.3895, 0.6347, 0.1693], ["O", 0.5109, 0.292, 0.7306], ["O", 0.4514, 0.6755, 0.5053], ["O", 0.956, 0.143, 0.6049], ["O", 0.2301, 0.9797, 0.6825], ["Ti", 0.0472, 0.2325, 0.4915], ["O", 0.7505, 0.0904, 0.0928], ["O", 0.1513, 0.6657, 0.6635], ["Mg", 0.5542, 0.0721, 0.4923], ["O", 0.9542, 0.9222, 0.0499], ["O", 0.8862, 0.5413, 0.9836], ["Ti", 0.752, 0.2348, 0.3527], ["O", 0.8011, 0.2996, 0.7108], ["O", 0.7525, 0.6998, 0.0777], ["O", 0.4403, 0.0388, 0.1567], ["Ti", 0.6211, 0.64, 0.4937], ["O", 0.4649, 0.8521, 0.0207], ["O", 0.5054, 0.8656, 0.7594], ["Ti", 0.2754, 0.0607, 0.5441], ["O", 0.8062, 0.941, 0.7134]]}, "run_times": ["r²SCAN and HSE06 on the channel's crystal in our DFT code (8 atoms): 8 s on 16 vCPUs (Intel Xeon).", "melt and quench of the insulator on the channel with PET-MAD, 10 runs (278 atoms): 1,102 to 1,633 s each on 16 vCPUs (AMD EPYC).", "r²SCAN relaxation of the stack in our DFT code, 10 runs (374 atoms): 204 to 408 s each on 16 vCPUs (AMD EPYC, Intel Xeon).", "melt, quench and vibrations of the glass with PET-MAD, on its energy's gradient, 6 runs (112 atoms): 3,389 to 3,676 s each on 4 vCPUs (AMD EPYC).", "r²SCAN relaxation of the glass in our DFT code, 6 runs (112 atoms): 156 to 773 s each on 16 vCPUs (AMD EPYC).", "levels of the glass in our DFT code, once with HSE06 and twice with dielectric-dependent PBE0, 6 runs (112 atoms): 313 to 593 s each on 16 vCPUs (AMD EPYC, Intel Xeon)."]}